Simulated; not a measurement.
{"formula": "Sn3B4O9", "space_group": "P2_1/c", "property": "electric field gradients and quadrupole couplings", "method": {"name": "r²SCAN", "program": "dft", "known_error": "In our tests on 74 crystals, 83 quadrupole couplings of various elements lay typically 10% from the measured ones, and within 25% four times in five, though small ones can be far off."}, "notes": ["The gradients are for atoms at rest. Vzz is the tensor's principal value of largest size. A coupling is the size of eQVzz/h, for the isotope's tabulated quadrupole moment Q (Stone, IAEA, INDC(NDS)-0833, 2021). A site's number counts its element's sites in the structure's order.", "Spin–orbit coupling is left out, which can move the gradients at and beside Sn. In our tests it moved some heavy elements' by next to nothing, and Bi's in Bi₂Se₃ by over half.", "The remaining notes are on the crystal's structure and ground state.", "The gap in r²SCAN is typically 20 to 30% too narrow, by our tests."], "caution": "Some of these results are doubtful; see the notes after them.", "values": {"sites": {"Sn1": {"Vzz_1e21_V_per_m2": -27.9, "asymmetry": 0.13}, "Sn2": {"Vzz_1e21_V_per_m2": -30.6, "asymmetry": 0.23}, "Sn3": {"Vzz_1e21_V_per_m2": -24.3, "asymmetry": 0.08}, "B1": {"Vzz_1e21_V_per_m2": -0.33, "asymmetry": 0.97, "Vzz_axis": "at 31° to its shortest bond (to O)", "isotope": "11B", "quadrupole_coupling_size_MHz": 0.322, "highest_NQR_line_MHz": 0.184}, "B2": {"Vzz_1e21_V_per_m2": 2.53, "asymmetry": 0.11, "Vzz_axis": "at 85° to its shortest bond (to O)", "isotope": "11B", "quadrupole_coupling_size_MHz": 2.49, "highest_NQR_line_MHz": 1.25}, "B3": {"Vzz_1e21_V_per_m2": -0.44, "asymmetry": 0.62, "Vzz_axis": "at 19° to its shortest bond (to O)", "isotope": "11B", "quadrupole_coupling_size_MHz": 0.432, "highest_NQR_line_MHz": 0.229}, "B4": {"Vzz_1e21_V_per_m2": -0.24, "asymmetry": 0.46, "Vzz_axis": "at 22° to its shortest bond (to O)", "isotope": "11B", "quadrupole_coupling_size_MHz": 0.238, "highest_NQR_line_MHz": 0.123}, "O1": {"Vzz_1e21_V_per_m2": -6.41, "asymmetry": 0.43, "isotope": "17O", "quadrupole_coupling_size_MHz": 3.97, "highest_NQR_line_MHz": 1.15}, "O2": {"Vzz_1e21_V_per_m2": 7.89, "asymmetry": 0.35, "isotope": "17O", "quadrupole_coupling_size_MHz": 4.88, "highest_NQR_line_MHz": 1.43}, "O3": {"Vzz_1e21_V_per_m2": -9.59, "asymmetry": 0.54, "isotope": "17O", "quadrupole_coupling_size_MHz": 5.94, "highest_NQR_line_MHz": 1.69}, "O4": {"Vzz_1e21_V_per_m2": -9.01, "asymmetry": 0.57, "isotope": "17O", "quadrupole_coupling_size_MHz": 5.58, "highest_NQR_line_MHz": 1.58}, "O5": {"Vzz_1e21_V_per_m2": 10.4, "asymmetry": 0.67, "isotope": "17O", "quadrupole_coupling_size_MHz": 6.47, "highest_NQR_line_MHz": 1.81}, "O6": {"Vzz_1e21_V_per_m2": -5.12, "asymmetry": 0.57, "isotope": "17O", "quadrupole_coupling_size_MHz": 3.17, "highest_NQR_line_MHz": 0.899}, "O7": {"Vzz_1e21_V_per_m2": 8.44, "asymmetry": 0.35, "isotope": "17O", "quadrupole_coupling_size_MHz": 5.23, "highest_NQR_line_MHz": 1.53}, "O8": {"Vzz_1e21_V_per_m2": -7.8, "asymmetry": 0.45, "isotope": "17O", "quadrupole_coupling_size_MHz": 4.83, "highest_NQR_line_MHz": 1.4}, "O9": {"Vzz_1e21_V_per_m2": -9.16, "asymmetry": 0.71, "isotope": "17O", "quadrupole_coupling_size_MHz": 5.67, "highest_NQR_line_MHz": 1.57}}}, "structure": {"cell": {"a": 7.689, "b": 12.157, "c": 10.762, "beta": 122.63}, "sites": [["Sn", "4e", 0.0258, 0.1465, 0.3688], ["Sn", "4e", 0.2985, 0.1126, 0.8426], ["Sn", "4e", 0.3503, 0.6676, 0.9501], ["B", "4e", 0.0415, 0.2107, 0.1126], ["B", "4e", 0.2427, 0.0415, 0.1538], ["B", "4e", 0.2967, 0.6733, 0.6441], ["B", "4e", 0.3793, 0.2196, 0.1251], ["O", "4e", 0.0475, 0.7423, 0.8078], ["O", "4e", 0.0828, 0.0951, 0.151], ["O", "4e", 0.0926, 0.7294, 0.548], ["O", "4e", 0.2402, 0.2305, 0.6647], ["O", "4e", 0.2677, 0.5667, 0.6882], ["O", "4e", 0.3027, 0.2481, 0.4699], ["O", "4e", 0.378, 0.0995, 0.1328], ["O", "4e", 0.4014, 0.6761, 0.5663], ["O", "4e", 0.4068, 0.7388, 0.7863]], "relaxed_in": "r²SCAN", "starting_structure": "a calculated one from the Open Quantum Materials Database"}, "ground_state": {"method": "r²SCAN", "program": "dft", "energy_above_hull_meV_per_atom": 0, "magnetic_order": "none"}, "notes_on_the_results": {"notes": ["By Löwdin's projections, B1's p orbital along the axis of Vzz holds 0.60 electrons, and the two across it 0.59 each on average; B2's p orbital along the axis of Vzz holds 0.51 electrons, and the two across it 0.62 each on average; B3's p orbital along the axis of Vzz holds 0.61 electrons, and the two across it 0.58 each on average. These counts move charge from anions to cations, so they compare only between sites with like neighbours, and to about 0.03 electron. In our tests an imbalance of under 0.2 electron followed the gradient poorly.", "Where the asymmetry is near 1, Vzz's sign and axis say little."]}, "run_times": {"this_property": ["r²SCAN single point with electric field gradients (64 atoms, 48 k-points): 34 s on 16 vCPUs (AMD EPYC).", "r²SCAN single point (64 atoms, 48 k-points): 53 s on 16 vCPUs (AMD EPYC).", "Together these used 23 vCPU-minutes."]}}